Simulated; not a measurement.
{"formula": "Mg3ZnO4", "space_group": "Pmmm", "property": "point defect", "of": {"defect": "Zn vacancy"}, "method": {"name": "r²SCAN supercell at one k-point, searched from several starting structures in PBEsol, corrected for its size, and set against HSE06's band edges", "program": "VASP 6.6.1, with our DFT code for the band edges and the permittivity, and pydefect 0.10.1 for the correction", "known_error": "This sort of defect wasn't checked systematically, but donors' levels deeper than 0.1 eV were 0.4 eV from measured ones on average, and anion vacancies' 0.6 eV, and localised holes were up to 0.8 eV too deep; formation energies were 0.5 eV off for Schottky and Frenkel pairs, nearly all in halides, and a like calculation of neutral oxygen vacancies was 0.8 eV off."}, "notes": ["Charges from +2 to −2 were calculated, in a supercell of 96 atoms whose images lie 10.3 Å apart. There, at one mean-value k-point, away from Γ, VASP relaxed 29 defect structures with PBEsol, and then, with r²SCAN, the best at each charge that the defect held. A relaxation stops, often at its first step in the second functional, once it is predicted to gain under 4 meV more in the first or 8 meV in the second, and that gain is counted. One that runs out of steps may have up to 50 meV left. The size correction (after Kumagai and Oba) uses a static permittivity of 11.9 to 13.0 by axis.", "At a charge of 0 or above, the vacancy's holes can bond the anions around it in many ways. So further starting structures brought those anions together, or moved one towards the empty site. The most promising new structures, if any, were also relaxed in r²SCAN, and count where it finds them clearly lower. A still lower one isn't ruled out.", "The remaining notes are on the crystal's structure and ground state.", "The gap in r²SCAN is typically 20 to 30% too narrow, by our tests."], "caution": "Some of these results are doubtful; see the notes after them.", "values": {"host_band_gap_eV": 4.88, "stable_charges": [0, -1, -2], "further_charges_may_be_stable": true, "transition_levels": [{"charges": "0/-1", "above_valence_band_eV": null, "below_conduction_band_eV": null}, {"charges": "-1/-2", "above_valence_band_eV": 1.27, "below_conduction_band_eV": 3.6, "kind": "hole localised at the defect"}], "formation_energy_with_fermi_level_at_valence_band_top_eV": {"+2": 4.41, "0": null, "-1": 4.07, "-2": 5.34}, "formation_energy_with_fermi_level_in_mid_gap_eV": 0.46, "growth_for_these_energies": {"favours_the_defect": "most", "chemical_potentials_from_elements_at_0_K_eV": {"Zn": -2.17}, "in_equilibrium_with": ["the phases into which the crystal would decompose, in its place", "O₂ gas at 1000 K and 1 bar", "solid ZnO from the Materials Project"]}, "opposite_growth": {"chemical_potentials_from_elements_at_0_K_eV": {"Zn": 0.0}, "in_equilibrium_with": ["the phases into which the crystal would decompose, in its place", "elemental Zn"], "adds_to_formation_energy_eV": 2.17}, "unpaired_electrons": {"-1": 1, "-2": 0}, "capture_of_a_carrier": {"charge_before": -1, "captures": "electron", "zero_phonon_line_eV": 3.6, "relaxation_energy_eV": 0.84, "mean_phonon_energy_meV": 72, "huang_rhys_factor": 11.7, "classical_barrier_to_nonradiative_capture_eV": 2.26, "emission_peak_if_radiative_eV": 2.76, "emission_width_at_300_K_eV": 0.62}}, "structure": {"cell": {"a": 2.988, "b": 4.219, "c": 5.968}, "sites": [["Mg", "1a", 0, 0, 0], ["Mg", "2t", 0.5, 0.5, 0.2501], ["Zn", "1c", 0, 0, 0.5], ["O", "1e", 0, 0.5, 0], ["O", "1g", 0, 0.5, 0.5], ["O", "2s", 0.5, 0, 0.2447]], "relaxed_in": "r²SCAN", "starting_structure": "a calculated one from the Alexandria database"}, "ground_state": {"method": "r²SCAN", "program": "our DFT code", "energy_above_hull_meV_per_atom": 23, "magnetic_order": "none"}, "notes_on_the_results": {"notes": ["Aligned by the mean electrostatic potential, HSE06's valence-band top lies 0.97 eV below r²SCAN's, and its conduction-band bottom 0.17 eV above r²SCAN's, whose gap is 3.74 eV with the supercell's settings. Unless it is said below, a deep level stays put while those edges move, so its depth changes by that edge's shift.", "The level (0/−1) isn't given: a further hole may well be held like the one before it, but this method can't show how deeply. At the level (−1/−2) the hole is localised on and around one O (one with 4 Mg and 1 Zn neighbours). Its energy is taken from the orbital that it empties, in the distorted cell with that orbital filled, since r²SCAN would spread it out, and moves with the valence-band top from r²SCAN to HSE06. It isn't known whether the defect can turn positive.", "At a charge of −2, its 6 nearest O (at first 2.13 Å away) move about 0.1 Å outwards. At a charge of −1 the defect has the localised hole. 33% of its orbital is on one O, with 31% on one Zn and 8% on another O nearby. The first O's bond to Zn, of 2.00 Å, shortens by 0.05 Å, and its 4 bonds to Mg, of 2.07 Å, lengthen by 0.06 Å.", "At a charge of +2 it or the atoms near it can rearrange, but the best such structure that was found misses being stable by 0.48 eV where it comes nearest: one O atom nearby moves 1.8 Å, into the empty site, and then has 2 O at 1.49 to 1.54 Å.", "These energies put the crystal 23 meV per atom above its competing phases of other formulas, which is within the functional's error, so it is taken as level with them, which narrows the chemical potentials' range or fixes them.", "At a charge of −1 the defect can capture an electron from the conduction-band bottom, which frees 3.60 eV. The atoms then move, by 1.0 amu^½ Å in mass-weighted distance, and give 0.84 eV to phonons, so the emission peaks at 2.76 eV. Of that relaxation, 0.39 eV is the correction for the cell's size, mostly for the ions' polarisation beyond it. The motion and its forces are only those within the cell. By the forces that set off that motion, the phonons' mean energy is 72 meV, and so the Huang–Rhys factor is 12. That makes the band 0.58 eV wide at half its height in the cold, and 0.62 eV at 300 K. The two states' parabolas cross 2.3 eV up, which is the classical barrier to capture without light. Any error in HSE06's gap passes into these energies. Stiff modes rule the phonons' mean energy, so the Huang–Rhys factor is a lower bound. In our tests in GaN, this method's emission peaks were 0.15 to 0.9 eV too low.", "These further numbers aren't settled. By r²SCAN's own states, at +2, +1, 0 and −2, without the trapped one, (+2/−2) lies 0.23 eV above the valence-band top.", "By this method a hole also traps itself in the perfect crystal, by 0.35 eV, so no more than the rest of its depth binds it to the defect.", "These numbers aren't settled, and are only for information. With the Fermi level at the valence-band top, the formation energy came out at 3.94 eV or less at a charge of 0. A bound isn't a run's energy, but that of the next charge with a weakly bound carrier added.", "O₂ is taken as no richer than at 1000 K and 1 bar, and all else is at 0 K. With the Fermi level less than 2.21 eV below the conduction-band bottom its energy is below zero, so it would form until it had pushed the Fermi level back.", "Only the nearest neighbours are listed, so longer bonds may be left out. HSE06 often makes so wide a gap too narrow, by a few tenths of an eV or, in the widest, by over 2 eV, so levels may lie further from one edge or both than is given, and one just inside the true gap may be missed. The edges' error also passes into the formation energies of charged states, and of those with a shallow or localised carrier.", "Another form of this crystal is 1 meV per atom lower, so this one may be unstable to a distortion that this supercell can't hold."]}, "run_times": {"this_property": ["Our DFT code, r²SCAN single point (8 atoms, 120 k-points): 6 s on 4 vCPUs (AMD EPYC).", "Our DFT code, HSE06 single point with band energies (8 atoms, 108 k-points, bands at 4 k-points): 30 s on 16 vCPUs (AMD EPYC).", "Our DFT code, r²SCAN single point with band energies (8 atoms, 256 k-points, bands at 4 k-points): 6 s on 4 vCPUs (AMD EPYC).", "Our DFT code, r²SCAN DFPT Γ-point phonons, permittivity and Born charges with their ground state (8 atoms, 120 k-points, further k-points of its own for the field's response): 13 s on 16 vCPUs (AMD EPYC).", "pydefect, finite-size charge corrections, 28 runs: 1 to 3 s each on 4 vCPUs, summing to 57 s.", "Its runs, timed or not, include those on the perfect crystal, and any on an element, but not those behind its hull of competing phases."]}}